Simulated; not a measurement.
{"formula": "Cu2ZnSnTe2Se2", "space_group": "C2", "property": "electric field gradients and quadrupole couplings", "method": {"name": "r²SCAN+rVV10", "program": "dft", "known_error": "In our tests on 74 crystals, 83 quadrupole couplings of various elements lay typically 10% from the measured ones, and within 25% four times in five, though small ones can be far off."}, "notes": ["The gradients are for atoms at rest. Vzz is the tensor's principal value of largest size. A coupling is the size of eQVzz/h, for the isotope's tabulated quadrupole moment Q (Stone, IAEA, INDC(NDS)-0833, 2021).", "Spin–orbit coupling is left out, which can move the gradients at and beside Sn and Te. In our tests it moved some heavy elements' by next to nothing, and Bi's in Bi₂Se₃ by over half.", "The remaining notes are on the crystal's structure and ground state.", "r²SCAN+rVV10 puts Cu's and Ag's filled d levels too high, so such a compound's gap is typically 0.6 to 1.1 eV too narrow, and can close."], "caution": "Some of these results are doubtful; see the notes after them.", "structure": {"cell": {"a": 13.128, "b": 5.882, "c": 5.869, "beta": 116.36}, "sites": [["Cu", "4c", 0.25, 0, 0.2766], ["Zn", "2a", 0, 0.5186, 0], ["Sn", "2b", 0, 0.9775, 0.5], ["Te", "4c", 0.1383, 0.2591, 0.8968], ["Se", "4c", 0.1333, 0.7389, 0.3715]], "relaxed_in": "r²SCAN+rVV10", "starting_structure": "a calculated one from the Open Quantum Materials Database"}, "values": {"sites": {"Cu": {"Vzz_1e21_V_per_m2": -1.32, "asymmetry": 0.19, "Vzz_axis": "at 34° to its shortest bond (to Se)", "isotope": "63Cu", "quadrupole_coupling_size_MHz": 7.03, "highest_NQR_line_MHz": 3.54}, "Zn": {"Vzz_1e21_V_per_m2": -0.72, "asymmetry": 0.5, "isotope": "67Zn", "quadrupole_coupling_size_MHz": 2.13, "highest_NQR_line_MHz": 0.613}, "Sn": {"Vzz_1e21_V_per_m2": 2.31, "asymmetry": 0.96}, "Te": {"Vzz_1e21_V_per_m2": 40.9, "asymmetry": 0.37}, "Se": {"Vzz_1e21_V_per_m2": 23.3, "asymmetry": 0.48}}}, "ground_state": {"method": "r²SCAN+rVV10", "program": "dft", "energy_above_hull_meV_per_atom": 36, "magnetic_order": "none"}, "notes_on_the_results": {"notes": ["By Löwdin's projections, Cu's d orbitals hold 9.82 electrons, and dxy + dx²−y² − (dxz + dyz)/2 − dz² is −0.01, with z along the axis of Vzz. These counts move charge from anions to cations, so they compare only between sites with like neighbours, and to about 0.03 electron. A positive imbalance makes Vzz more positive, but uneven p orbitals, which aren't counted, often outweigh it.", "Where the asymmetry is near 1, Vzz's sign and axis say little."]}, "run_times": {"this_property": ["r²SCAN+rVV10 single point with electric field gradients, 2 runs (8 atoms): 48 s (972 k-points) and 79 s (2,000 k-points) on 16 vCPUs (AMD EPYC).", "r²SCAN+rVV10 single point (8 atoms, 432 k-points): 27 s on 16 vCPUs (AMD EPYC).", "Together these used 41 vCPU-minutes."]}}